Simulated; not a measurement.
{"formula": "CsYCdSe3", "space_group": "Cmcm", "property": "relaxed structure and formation energy", "method": {"name": "r²SCAN+rVV10", "program": "dft", "known_error": "On compounds with a large volume per atom in our tests, it missed measured formation enthalpies by 0.06 eV per atom and volumes by 1.7% on average. Its competing phases and elements may have used one too. Put on one zero, their energies agreed within 0.13 meV per atom in nine of ten, but about one magnetic run in fifty ended in another state."}, "notes": ["A learned potential took the relaxation's first steps, and DFT finished it. No distortion of lower symmetry was looked for, except any that an order of spins or orbitals brings, so the crystal may be unstable against one.", "The hull is built from a list of measured and predicted phases of these elements, in the same method. Most of those were relaxed by a learned potential and then loosely by DFT, which in a few left the potential's cell as it was.", "In our tests the cohesive energies of 22 transition metals missed by 0.4 eV per atom on average, and a compound carries its elements' errors in proportion.", "A label such as Se1 counts that element's sites, in the structure's order.", "The formation energy is relative to bcc Cs, hcp Y (ferromagnetic in r²SCAN+rVV10, unlike the real metal; the moments lower that metal by about 40 meV per Y atom), hcp Cd and trigonal Se.", "Our list of phases has no other structure of this formula, so none was compared.", "The gap in r²SCAN+rVV10 is typically 20 to 30% too narrow, by our tests."], "values": {"formation_energy_eV_per_atom": -1.613, "energy_above_hull_meV_per_atom": 0, "cohesive_energy_eV_per_atom": 4.04, "band_gap_eV": 2.66, "gap_is_direct": false, "least_direct_gap_eV": 2.68, "density_g_per_cm3": 5.09, "volume_Å3_per_atom": 31.06, "magnetic_order": "none", "dimensions_of_bonding": 3, "is_polar": false, "nearest_neighbours_Å": {"Cd–Se": 2.59, "Y–Se": 2.9, "Cs–Se": 3.6}, "neighbours": {"Cs": "8 Se (2 at 3.60 and 6 at 3.79 Å)", "Y": "6 Se (4 at 2.90 and 2 at 2.93 Å) [YSe₆ octahedron, angles 86 to 94°]", "Cd": "4 Se (2 at 2.59 and 2 at 2.67 Å) [CdSe₄ tetrahedron, angles 105 to 123°]", "Se1": "2 Cd at 2.67 Å, 2 Y at 2.93 Å and 2 Cs at 3.60 Å", "Se2": "1 Cd at 2.59 Å, 2 Y at 2.90 Å and 3 Cs at 3.79 Å"}, "shortest_distances_of_other_pairs_Å": {"Y–Cd": 3.56, "Cs–Cd": 4.0}, "lowest_mixture_of_other_formulas": [{"formula": "CsYSe2", "space_group": "R-3m", "share_of_atoms": 0.667, "formation_energy_eV_per_atom": -2.045, "structure_is_by_analogy": true}, {"formula": "CdSe", "space_group": "P6_3mc", "share_of_atoms": 0.333, "formation_energy_eV_per_atom": -0.726, "structure_is_from": "the Materials Project"}], "energy_above_that_mixture_meV_per_atom": -7}, "measured": ["Measured at 153 K: a = 4.239 Å, b = 15.819 Å and c = 11.064 Å (Mitchell et al., Inorganic Chemistry, 2003; COD 4313788). The relaxed volume is 0.5% larger. In the measured cell, the relaxed fractional coordinates put every atom within 0.02 Å of its measured place.", "The measured band gap is 2.54 eV, for light along the 11.1 Å axis, at an unstated temperature, by optical absorption, on a single crystal, taken here to be of the form with space group Cmcm (Mitchell et al., Inorganic Chemistry, 2003).", "The measured optical gap is 2.54 eV, for light along the 11.1 Å axis, at an unstated temperature, by optical absorption, on a single crystal, taken here to be of the form with space group Cmcm (Mitchell et al., Inorganic Chemistry, 2003).", "A measured gap includes the effects of vibrations and of spin–orbit coupling, which usually narrow it, and an optical one is lower again by the exciton's binding. Where the gap is indirect, a value that isn't said to be direct or indirect may be the lowest direct gap.", "Measured: density 5.114 g/cm³ (orthorhombic, 153 K, calculated from X-ray cell).", "Measured: volume 30.91 Å³/atom (153 K, diffraction)."], "structure": {"cell": {"a": 4.247, "b": 15.82, "c": 11.094}, "sites": [["Cs", "4c", 0, 0.2571, 0.25], ["Y", "4a", 0, 0, 0], ["Cd", "4c", 0, 0.5431, 0.25], ["Se", "4c", 0, 0.9407, 0.25], ["Se", "8f", 0, 0.379, 0.5444]], "relaxed_in": "r²SCAN+rVV10", "before_relaxation": {"source": "a measured one from the Crystallography Open Database", "space_group": "Cmcm", "cell": {"a": 4.239, "b": 15.819, "c": 11.064}, "sites": [["Cs", "4c", 0, 0.2576, 0.25], ["Y", "4a", 0, 0, 0], ["Cd", "4c", 0, 0.5423, 0.25], ["Se", "4c", 0, 0.9408, 0.25], ["Se", "8f", 0, 0.3796, 0.5451]]}}, "notes_on_the_results": {"notes": ["Through its 6 Se, Y shares edges with 2 Y and 4 Cd, and corners with 2 Y (Y–Se–Y 143°). Through its 4 Se, Cd shares edges with 4 Y, and corners with 2 Cd (Cd–Se–Cd 105°). That count leaves out Cs.", "The relaxed crystal is itself among the listed phases, one from the Materials Project, and the Materials Project or the COD lists a sample in its space group.", "No moments survive from a start with parallel spins.", "The band gap is indirect, from Γ to the zone-boundary point k = (0, 1, 0). The least direct gap lies at Γ. Here k is in the reciprocal axes of the conventional cell."]}, "run_times": {"relaxation_and_ground_state": ["r²SCAN+rVV10 single point, 2 runs (12 atoms): 15 s (24 k-points, spin-polarised) and 30 s (120 k-points) on 4 vCPUs (AMD EPYC).", "r²SCAN+rVV10 relaxation (12 atoms, 24 k-points, 6 steps): 18 s on 4 vCPUs (AMD EPYC).", "r²SCAN+rVV10 single point with band energies (12 atoms, 24 k-points, bands at 49 k-points): 22 s on 16 vCPUs (AMD EPYC).", "r²SCAN+rVV10 single point with band energies (12 atoms, 24 k-points, bands at 8 k-points): 14 s on 4 vCPUs (AMD EPYC).", "Together these used 11 vCPU-minutes."]}}